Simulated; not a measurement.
{"material": "amorphous Hf₂P₂O₉ on GaN", "family": "amorphous insulators on GaN and silicon carbide", "design": {"channel": "GaN", "host": "P", "guest": "Hf", "share": 0.5, "nitrogen": 0}, "what": "one periodic stack of amorphous Hf₂P₂O₉ and GaN(0001), with two interfaces", "formula": "Ga120Hf16H18N120O81P16", "method": "Quenched from the melt with the learned potential PET-MAD, and partly relaxed in r²SCAN with the channel's inner planes held. The barriers use this stack's line-up, HSE06 edges for the channel, and dielectric-dependent PBE0 edges for the vibrating glass. The channel is two mirrored halves, whose backs are capped with hydrogen and face each other across a gap.", "check_against_measurements": {"summary": "Barriers for holes were compared with 18 photoemission values from three groups, mostly of simple oxides on GaN. A change of insulator within one group's values was 0.63 eV off, against 1.03 eV for predicting no change, but among the metal oxides alone it was hardly better than predicting no change. Barriers for electrons failed the same check (1.6 eV off, no better than no change), and oxynitrides, the interface's own dipole and the other properties are unchecked.", "properties": {"barrier for holes": {"bar": "missed, with an error in a change of 0.63 eV, where 0.5 was allowed and predicting no change gives 1.03", "least_change_taken_as_resolved": "0.65 eV"}}, "failed": {"barrier for electrons": "an error in a change of 1.63 eV, against a bar of 0.50 and 1.60 for predicting no change"}}, "known_limit": "Against 12 measured cases on GaN and SiC, ten of this method's conduction edges were within about 0.8 eV, as often high as low. MgO's was about 3 eV too low, and that of an oxide of Al and Ti 1.5 eV too high. So a change in the barrier for electrons between insulators was no better than predicting none.", "caveats": ["By our own rule, a cell is partly crystallised if its cations' strongest Bragg peak is over half a perfect crystal's. Glassy ones have 0.15 to 0.4 of it, and some lie between.", "The hybrid's gaps of these glasses can miss those of real films by about 2 eV either way. Silica's is 9.9 eV against a measured 8.9 (Afanas'ev and Stesmans, 2000), and MgO's barriers on GaN are 2.3 eV for holes and 0.1 for electrons, against a measured 1.2 and 2.8 (Supardan and colleagues, 2019)."], "against_photoemission": "This very pair wasn't compared. In the check's HfO₂ on GaN, the barrier for holes is 0.31 eV above the median of 2 series of measurements (whose values span 1.3 eV). This design may miss by another amount.", "quench_ps": 13.8, "partly_crystallised": false, "strongest_bragg_peak_of_the_cations": 0.307, "barriers_ev": {"electrons": 3.634, "holes": 1.529}, "r2scan_gap_at_one_k_point_ev": 2.081, "largest_force_left_ev_angstrom": 0.038, "structure_from_learned_potential": {"lattice_angstrom": [[9.567, 5.524, 0.0], [-9.567, 5.524, 0.0], [0.0, 0.0, 47.472]], "sites_fractional": [["Ga", 0.0078, 0.5035, 0.5877], ["Ga", 0.1653, 0.8322, 0.5923], ["Ga", 0.0038, 0.0027, 0.5886], ["Ga", 0.1708, 0.336, 0.5888], ["Ga", 0.3369, 0.6724, 0.5922], ["Ga", 0.3448, 0.1738, 0.5927], ["Ga", 0.504, 0.5069, 0.5914], ["Ga", 0.6681, 0.839, 0.5934], ["Ga", 0.5045, 0.0027, 0.5919], ["Ga", 0.6787, 0.3391, 0.5904], ["Ga", 0.8379, 0.6712, 0.5911], ["Ga", 0.8399, 0.1692, 0.5903], ["N", 0.1729, 0.6737, 0.5769], ["N", 0.3346, 0.002, 0.5797], ["N", 0.1762, 0.1695, 0.5776], ["N", 0.3351, 0.504, 0.5776], ["N", 0.5031, 0.838, 0.5772], ["N", 0.5092, 0.3398, 0.5782], ["N", 0.6712, 0.6727, 0.5788], ["N", 0.836, 0.0018, 0.5773], ["N", 0.6725, 0.168, 0.5777], ["N", 0.8396, 0.5066, 0.5768], ["N", 0.0031, 0.8367, 0.5773], ["N", 0.0038, 0.3318, 0.5757], ["Ga", 0.1687, 0.6686, 0.5362], ["Ga", 0.3333, 0.0001, 0.5374], ["Ga", 0.1686, 0.167, 0.5362], ["Ga", 0.3338, 0.5014, 0.5364], ["Ga", 0.5005, 0.834, 0.5368], ["Ga", 0.501, 0.3342, 0.5368], ["Ga", 0.6674, 0.6682, 0.5371], ["Ga", 0.8325, 0.9995, 0.5364], ["Ga", 0.6671, 0.1662, 0.5364], ["Ga", 0.8336, 0.5009, 0.5359], ["Ga", 0.0006, 0.8332, 0.5362], ["Ga", 0.0001, 0.3324, 0.5353], ["N", 0.0, 0.5, 0.5228], ["N", 0.1667, 0.8333, 0.5228], ["N", 0.0, 0.0, 0.5228], ["N", 0.1667, 0.3333, 0.5228], ["N", 0.3333, 0.6667, 0.5228], ["N", 0.3333, 0.1667, 0.5228], ["N", 0.5, 0.5, 0.5228], ["N", 0.6667, 0.8333, 0.5228], ["N", 0.5, 0.0, 0.5228], ["N", 0.6667, 0.3333, 0.5228], ["N", 0.8333, 0.6667, 0.5228], ["N", 0.8333, 0.1667, 0.5228], ["Ga", 0.0, 0.5, 0.4816], ["Ga", 0.1667, 0.8333, 0.4816], ["Ga", 0.0, 0.0, 0.4816], ["Ga", 0.1667, 0.3333, 0.4816], ["Ga", 0.3333, 0.6667, 0.4816], ["Ga", 0.3333, 0.1667, 0.4816], ["Ga", 0.5, 0.5, 0.4816], ["Ga", 0.6667, 0.8333, 0.4816], ["Ga", 0.5, 0.0, 0.4816], ["Ga", 0.6667, 0.3333, 0.4816], ["Ga", 0.8333, 0.6667, 0.4816], ["Ga", 0.8333, 0.1667, 0.4816], ["N", 0.1667, 0.6667, 0.4681], ["N", 0.3333, 1.0, 0.4681], ["N", 0.1667, 0.1667, 0.4681], ["N", 0.3333, 0.5, 0.4681], ["N", 0.5, 0.8333, 0.4681], ["N", 0.5, 0.3333, 0.4681], ["N", 0.6667, 0.6667, 0.4681], ["N", 0.8333, 1.0, 0.4681], ["N", 0.6667, 0.1667, 0.4681], ["N", 0.8333, 0.5, 0.4681], ["N", 0.0, 0.8333, 0.4681], ["N", 1.0, 0.3333, 0.4681], ["Ga", 0.1667, 0.6667, 0.4269], ["Ga", 0.3333, 1.0, 0.4269], ["Ga", 0.1667, 0.1667, 0.4269], ["Ga", 0.3333, 0.5, 0.4269], ["Ga", 0.5, 0.8333, 0.4269], ["Ga", 0.5, 0.3333, 0.4269], ["Ga", 0.6667, 0.6667, 0.4269], ["Ga", 0.8333, 1.0, 0.4269], ["Ga", 0.6667, 0.1667, 0.4269], ["Ga", 0.8333, 0.5, 0.4269], ["Ga", 0.0, 0.8333, 0.4269], ["Ga", 1.0, 0.3333, 0.4269], ["N", 0.0, 0.5, 0.4134], ["N", 0.1667, 0.8333, 0.4134], ["N", 0.0, 0.0, 0.4134], ["N", 0.1667, 0.3333, 0.4134], ["N", 0.3333, 0.6667, 0.4134], ["N", 0.3333, 0.1667, 0.4134], ["N", 0.5, 0.5, 0.4134], ["N", 0.6667, 0.8333, 0.4134], ["N", 0.5, 0.0, 0.4134], ["N", 0.6667, 0.3333, 0.4134], ["N", 0.8333, 0.6667, 0.4134], ["N", 0.8333, 0.1667, 0.4134], ["Ga", 0.0, 0.5, 0.3722], ["Ga", 0.1667, 0.8333, 0.3722], ["Ga", 0.0, 0.0, 0.3722], ["Ga", 0.1667, 0.3333, 0.3722], ["Ga", 0.3333, 0.6667, 0.3722], ["Ga", 0.3333, 0.1667, 0.3722], ["Ga", 0.5, 0.5, 0.3722], ["Ga", 0.6667, 0.8333, 0.3722], ["Ga", 0.5, 0.0, 0.3722], ["Ga", 0.6667, 0.3333, 0.3722], ["Ga", 0.8333, 0.6667, 0.3722], ["Ga", 0.8333, 0.1667, 0.3722], ["N", 0.1667, 0.6667, 0.3587], ["N", 0.3333, 1.0, 0.3587], ["N", 0.1667, 0.1667, 0.3587], ["N", 0.3333, 0.5, 0.3587], ["N", 0.5, 0.8333, 0.3587], ["N", 0.5, 0.3333, 0.3587], ["N", 0.6667, 0.6667, 0.3587], ["N", 0.8333, 1.0, 0.3587], ["N", 0.6667, 0.1667, 0.3587], ["N", 0.8333, 0.5, 0.3587], ["N", 0.0, 0.8333, 0.3587], ["N", 1.0, 0.3333, 0.3587], ["H", 0.3333, 1.0, 0.3372], ["H", 0.1667, 0.1667, 0.3372], ["H", 0.3333, 0.5, 0.3372], ["H", 0.5, 0.8333, 0.3372], ["H", 0.6667, 0.6667, 0.3372], ["H", 0.6667, 0.1667, 0.3372], ["H", 0.8333, 0.5, 0.3372], ["H", 0.0, 0.8333, 0.3372], ["H", 1.0, 0.3333, 0.3372], ["Ga", 0.9895, 0.501, 0.0009], ["Ga", 0.1677, 0.845, 0.9998], ["Ga", 0.9977, 0.0002, 0.997], ["Ga", 0.1614, 0.3381, 0.0034], ["Ga", 0.3292, 0.6786, 0.0017], ["Ga", 0.3168, 0.1595, 0.9958], ["Ga", 0.4916, 0.5016, 0.001], ["Ga", 0.6657, 0.8331, 0.0004], ["Ga", 0.4943, 0.9958, 0.0065], ["Ga", 0.6558, 0.3304, 0.0022], ["Ga", 0.8252, 0.6634, 0.9979], ["Ga", 0.8296, 0.1688, 0.9995], ["N", 0.1566, 0.6686, 0.0131], ["N", 0.3365, 0.0052, 0.016], ["N", 0.1586, 0.1665, 0.013], ["N", 0.329, 0.51, 0.0148], ["N", 0.5021, 0.8336, 0.0151], ["N", 0.4868, 0.3288, 0.0121], ["N", 0.6618, 0.6639, 0.0134], ["N", 0.8334, 0.0045, 0.0122], ["N", 0.663, 0.1647, 0.0142], ["N", 0.8231, 0.4996, 0.0141], ["N", 0.9915, 0.831, 0.0122], ["N", 0.9923, 0.3358, 0.0138], ["Ga", 0.165, 0.667, 0.0546], ["Ga", 0.3328, 0.0011, 0.0559], ["Ga", 0.1658, 0.1651, 0.0541], ["Ga", 0.3335, 0.5017, 0.0554], ["Ga", 0.5008, 0.8324, 0.056], ["Ga", 0.4967, 0.3316, 0.054], ["Ga", 0.6668, 0.666, 0.0544], ["Ga", 0.8347, 0.0012, 0.0539], ["Ga", 0.6675, 0.1671, 0.0555], ["Ga", 0.8323, 0.5011, 0.0549], ["Ga", 0.9983, 0.8329, 0.0537], ["Ga", 0.9987, 0.3336, 0.055], ["N", 0.0, 0.5, 0.0682], ["N", 0.1667, 0.8333, 0.0682], ["N", 0.0, 0.0, 0.0682], ["N", 0.1667, 0.3333, 0.0682], ["N", 0.3333, 0.6667, 0.0682], ["N", 0.3333, 0.1667, 0.0682], ["N", 0.5, 0.5, 0.0682], ["N", 0.6667, 0.8333, 0.0682], ["N", 0.5, 0.0, 0.0682], ["N", 0.6667, 0.3333, 0.0682], ["N", 0.8333, 0.6667, 0.0682], ["N", 0.8333, 0.1667, 0.0682], ["Ga", 0.0, 0.5, 0.1094], ["Ga", 0.1667, 0.8333, 0.1094], ["Ga", 0.0, 0.0, 0.1094], ["Ga", 0.1667, 0.3333, 0.1094], ["Ga", 0.3333, 0.6667, 0.1094], ["Ga", 0.3333, 0.1667, 0.1094], ["Ga", 0.5, 0.5, 0.1094], ["Ga", 0.6667, 0.8333, 0.1094], ["Ga", 0.5, 0.0, 0.1094], ["Ga", 0.6667, 0.3333, 0.1094], ["Ga", 0.8333, 0.6667, 0.1094], ["Ga", 0.8333, 0.1667, 0.1094], ["N", 0.1667, 0.6667, 0.1229], ["N", 0.3333, 1.0, 0.1229], ["N", 0.1667, 0.1667, 0.1229], ["N", 0.3333, 0.5, 0.1229], ["N", 0.5, 0.8333, 0.1229], ["N", 0.5, 0.3333, 0.1229], ["N", 0.6667, 0.6667, 0.1229], ["N", 0.8333, 1.0, 0.1229], ["N", 0.6667, 0.1667, 0.1229], ["N", 0.8333, 0.5, 0.1229], ["N", 0.0, 0.8333, 0.1229], ["N", 1.0, 0.3333, 0.1229], ["Ga", 0.1667, 0.6667, 0.1641], ["Ga", 0.3333, 1.0, 0.1641], ["Ga", 0.1667, 0.1667, 0.1641], ["Ga", 0.3333, 0.5, 0.1641], ["Ga", 0.5, 0.8333, 0.1641], ["Ga", 0.5, 0.3333, 0.1641], ["Ga", 0.6667, 0.6667, 0.1641], ["Ga", 0.8333, 1.0, 0.1641], ["Ga", 0.6667, 0.1667, 0.1641], ["Ga", 0.8333, 0.5, 0.1641], ["Ga", 0.0, 0.8333, 0.1641], ["Ga", 1.0, 0.3333, 0.1641], ["N", 0.0, 0.5, 0.1776], ["N", 0.1667, 0.8333, 0.1776], ["N", 0.0, 0.0, 0.1776], ["N", 0.1667, 0.3333, 0.1776], ["N", 0.3333, 0.6667, 0.1776], ["N", 0.3333, 0.1667, 0.1776], ["N", 0.5, 0.5, 0.1776], ["N", 0.6667, 0.8333, 0.1776], ["N", 0.5, 0.0, 0.1776], ["N", 0.6667, 0.3333, 0.1776], ["N", 0.8333, 0.6667, 0.1776], ["N", 0.8333, 0.1667, 0.1776], ["Ga", 0.0, 0.5, 0.2188], ["Ga", 0.1667, 0.8333, 0.2188], ["Ga", 0.0, 0.0, 0.2188], ["Ga", 0.1667, 0.3333, 0.2188], ["Ga", 0.3333, 0.6667, 0.2188], ["Ga", 0.3333, 0.1667, 0.2188], ["Ga", 0.5, 0.5, 0.2188], ["Ga", 0.6667, 0.8333, 0.2188], ["Ga", 0.5, 0.0, 0.2188], ["Ga", 0.6667, 0.3333, 0.2188], ["Ga", 0.8333, 0.6667, 0.2188], ["Ga", 0.8333, 0.1667, 0.2188], ["N", 0.1667, 0.6667, 0.2323], ["N", 0.3333, 1.0, 0.2323], ["N", 0.1667, 0.1667, 0.2323], ["N", 0.3333, 0.5, 0.2323], ["N", 0.5, 0.8333, 0.2323], ["N", 0.5, 0.3333, 0.2323], ["N", 0.6667, 0.6667, 0.2323], ["N", 0.8333, 1.0, 0.2323], ["N", 0.6667, 0.1667, 0.2323], ["N", 0.8333, 0.5, 0.2323], ["N", 0.0, 0.8333, 0.2323], ["N", 1.0, 0.3333, 0.2323], ["H", 0.3333, 1.0, 0.2538], ["H", 0.1667, 0.1667, 0.2538], ["H", 0.3333, 0.5, 0.2538], ["H", 0.5, 0.8333, 0.2538], ["H", 0.6667, 0.6667, 0.2538], ["H", 0.6667, 0.1667, 0.2538], ["H", 0.8333, 0.5, 0.2538], ["H", 0.0, 0.8333, 0.2538], ["H", 1.0, 0.3333, 0.2538], ["O", 0.9811, 0.8154, 0.9172], ["P", 0.2525, 0.7717, 0.9435], ["O", 0.3059, 0.2922, 0.862], ["O", 0.9798, 0.6159, 0.6669], ["P", 0.3551, 0.2223, 0.8829], ["O", 0.5174, 0.5719, 0.8926], ["O", 0.2425, 0.1345, 0.9045], ["Hf", 0.6135, 0.9185, 0.827], ["O", 0.6567, 0.8678, 0.6304], ["O", 0.8687, 0.9119, 0.7744], ["O", 0.1066, 0.4572, 0.7576], ["O", 0.6489, 0.0007, 0.8697], ["Hf", 0.1302, 0.2888, 0.7656], ["O", 0.8148, 0.6601, 0.9579], ["P", 0.1149, 0.5726, 0.872], ["O", 0.3135, 0.6844, 0.741], ["O", 0.5579, 0.4147, 0.7474], ["P", 0.9974, 0.9438, 0.7542], ["O", 0.5654, 0.0666, 0.8217], ["O", 0.0008, 0.0269, 0.6282], ["O", 0.0618, 0.5549, 0.8417], ["O", 0.821, 0.2046, 0.9602], ["P", 0.4878, 0.4944, 0.7584], ["P", 0.3096, 0.3776, 0.9509], ["O", 0.2183, 0.3439, 0.804], ["O", 0.9157, 0.1601, 0.7752], ["O", 0.2981, 0.4097, 0.9205], ["Hf", 0.9879, 0.7566, 0.715], ["O", 0.5119, 0.0259, 0.6312], ["O", 0.0083, 0.3672, 0.6838], ["O", 0.3542, 0.7007, 0.6297], ["Hf", 0.8123, 0.832, 0.937], ["O", 0.8014, 0.5852, 0.7141], ["O", 0.4014, 0.2262, 0.8086], ["O", 0.4217, 0.7587, 0.8175], ["P", 0.9898, 0.7416, 0.6494], ["O", 0.7311, 0.5558, 0.8994], ["O", 0.0272, 0.6056, 0.8924], ["O", 0.4493, 0.4982, 0.963], ["O", 0.4783, 0.5095, 0.6293], ["Hf", 0.3475, 0.5946, 0.8989], ["O", 0.0726, 0.2479, 0.7217], ["O", 0.9822, 0.9859, 0.9566], ["O", 0.516, 0.3726, 0.6804], ["O", 0.6625, 0.307, 0.9637], ["O", 0.0246, 0.823, 0.7586], ["Hf", 0.393, 0.3838, 0.8216], ["Hf", 0.9019, 0.4161, 0.6555], ["O", 0.6488, 0.2128, 0.7273], ["Hf", 0.5526, 0.1962, 0.655], ["O", 0.264, 0.6527, 0.9303], ["Hf", 0.4025, 0.0749, 0.829], ["P", 0.8217, 0.0152, 0.7872], ["O", 0.8297, 0.0119, 0.8193], ["O", 0.1812, 0.3724, 0.9655], ["O", 0.3897, 0.212, 0.6322], ["O", 0.713, 0.3307, 0.6284], ["P", 0.0925, 0.298, 0.6922], ["O", 0.025, 0.4817, 0.6242], ["Hf", 0.2306, 0.7139, 0.8194], ["Hf", 0.4967, 0.8423, 0.653], ["O", 0.2402, 0.8902, 0.8253], ["P", 0.8, 0.3261, 0.9508], ["O", 0.6192, 0.0708, 0.6814], ["Hf", 0.9075, 0.5994, 0.9251], ["Hf", 0.3733, 0.3627, 0.6545], ["O", 0.2091, 0.9885, 0.9729], ["P", 0.331, 0.9514, 0.6968], ["O", 0.9897, 0.8328, 0.6733], ["O", 0.1595, 0.289, 0.6296], ["O", 0.4927, 0.3379, 0.8985], ["O", 0.099, 0.7171, 0.9532], ["O", 0.7247, 0.3328, 0.6795], ["O", 0.3286, 0.8513, 0.6753], ["O", 0.0263, 0.1576, 0.6722], ["O", 0.1415, 0.4593, 0.884], ["O", 0.1633, 0.6779, 0.7803], ["O", 0.4006, 0.1266, 0.8692], ["P", 0.6131, 0.075, 0.7138], ["O", 0.5076, 0.7956, 0.9026], ["O", 0.306, 0.2381, 0.9575], ["O", 0.3928, 0.1009, 0.6859], ["O", 0.6779, 0.8306, 0.9629], ["O", 0.6229, 0.7808, 0.857], ["O", 0.448, 0.9651, 0.7207], ["O", 0.2702, 0.6969, 0.8698], ["O", 0.5103, 0.5161, 0.7905], ["P", 0.1596, 0.6113, 0.7514], ["O", 0.8086, 0.3701, 0.9204], ["O", 0.2009, 0.9049, 0.7133], ["O", 0.5121, 0.7578, 0.6901], ["O", 0.9261, 0.468, 0.9628], ["O", 0.1135, 0.0899, 0.7621], ["O", 0.8957, 0.1873, 0.6309], ["O", 0.675, 0.9933, 0.7272], ["O", 0.3451, 0.8106, 0.9708], ["O", 0.3331, 0.4101, 0.751], ["O", 0.5558, 0.6415, 0.7448], ["Hf", 0.5136, 0.7838, 0.7292], ["O", 0.5817, 0.4694, 0.8525], ["P", 0.5901, 0.4923, 0.884], ["P", 0.6371, 0.8698, 0.8831], ["P", 0.0156, 0.1617, 0.6394], ["O", 0.0663, 0.6296, 0.7307], ["O", 0.8587, 0.6808, 0.6302], ["O", 0.2451, 0.3836, 0.6833], ["O", 0.9466, 0.9212, 0.7236], ["Hf", 0.1523, 0.9804, 0.933], ["O", 0.6628, 0.9393, 0.7821], ["Hf", 0.6505, 0.3977, 0.7116], ["O", 0.764, 0.8961, 0.9017], ["O", 0.289, 0.9014, 0.9259], ["O", 0.1225, 0.815, 0.631]]}, "structure_after_r2scan": {"lattice_angstrom": [[9.567, 5.524, 0.0], [-9.567, 5.524, 0.0], [0.0, 0.0, 47.472]], "sites_fractional": [["Ga", 0.0079, 0.5015, 0.5877], ["Ga", 0.1654, 0.8302, 0.5924], ["Ga", 0.0041, 0.001, 0.5883], ["Ga", 0.1712, 0.334, 0.5892], ["Ga", 0.3375, 0.6703, 0.5921], ["Ga", 0.3453, 0.171, 0.5927], ["Ga", 0.5038, 0.5038, 0.5915], ["Ga", 0.6689, 0.8369, 0.5932], ["Ga", 0.5049, 0.9998, 0.5919], ["Ga", 0.6791, 0.337, 0.5908], ["Ga", 0.8383, 0.6688, 0.5912], ["Ga", 0.84, 0.1676, 0.5902], ["N", 0.1732, 0.6721, 0.5769], ["N", 0.3348, 0.9994, 0.5796], ["N", 0.1769, 0.1682, 0.5775], ["N", 0.3352, 0.5016, 0.5777], ["N", 0.504, 0.8359, 0.5771], ["N", 0.5096, 0.3375, 0.5782], ["N", 0.6716, 0.6702, 0.5789], ["N", 0.8364, 0.0006, 0.5772], ["N", 0.6727, 0.1664, 0.5776], ["N", 0.8398, 0.5045, 0.5768], ["N", 0.0031, 0.8347, 0.5772], ["N", 0.0047, 0.33, 0.5758], ["Ga", 0.1688, 0.6685, 0.5363], ["Ga", 0.3333, 0.9997, 0.5375], ["Ga", 0.1689, 0.1671, 0.5363], ["Ga", 0.3337, 0.501, 0.5366], ["Ga", 0.5006, 0.8338, 0.5368], ["Ga", 0.5012, 0.334, 0.5369], ["Ga", 0.6674, 0.6678, 0.5372], ["Ga", 0.8324, 0.9995, 0.5363], ["Ga", 0.6672, 0.1661, 0.5365], ["Ga", 0.8335, 0.5007, 0.5361], ["Ga", 0.0005, 0.8329, 0.5362], ["Ga", 0.0003, 0.3322, 0.5354], ["N", 0.0, 0.5, 0.5228], ["N", 0.1667, 0.8333, 0.5228], ["N", 0.0, 0.0, 0.5228], ["N", 0.1667, 0.3333, 0.5228], ["N", 0.3333, 0.6667, 0.5228], ["N", 0.3333, 0.1667, 0.5228], ["N", 0.5, 0.5, 0.5228], ["N", 0.6667, 0.8333, 0.5228], ["N", 0.5, 0.0, 0.5228], ["N", 0.6667, 0.3333, 0.5228], ["N", 0.8333, 0.6667, 0.5228], ["N", 0.8333, 0.1667, 0.5228], ["Ga", 0.0, 0.5, 0.4816], ["Ga", 0.1667, 0.8333, 0.4816], ["Ga", 0.0, 0.0, 0.4816], ["Ga", 0.1667, 0.3333, 0.4816], ["Ga", 0.3333, 0.6667, 0.4816], ["Ga", 0.3333, 0.1667, 0.4816], ["Ga", 0.5, 0.5, 0.4816], ["Ga", 0.6667, 0.8333, 0.4816], ["Ga", 0.5, 0.0, 0.4816], ["Ga", 0.6667, 0.3333, 0.4816], ["Ga", 0.8333, 0.6667, 0.4816], ["Ga", 0.8333, 0.1667, 0.4816], ["N", 0.1667, 0.6667, 0.4681], ["N", 0.3333, 1.0, 0.4681], ["N", 0.1667, 0.1667, 0.4681], ["N", 0.3333, 0.5, 0.4681], ["N", 0.5, 0.8333, 0.4681], ["N", 0.5, 0.3333, 0.4681], ["N", 0.6667, 0.6667, 0.4681], ["N", 0.8333, 1.0, 0.4681], ["N", 0.6667, 0.1667, 0.4681], ["N", 0.8333, 0.5, 0.4681], ["N", 0.0, 0.8333, 0.4681], ["N", 1.0, 0.3333, 0.4681], ["Ga", 0.1667, 0.6667, 0.4269], ["Ga", 0.3333, 1.0, 0.4269], ["Ga", 0.1667, 0.1667, 0.4269], ["Ga", 0.3333, 0.5, 0.4269], ["Ga", 0.5, 0.8333, 0.4269], ["Ga", 0.5, 0.3333, 0.4269], ["Ga", 0.6667, 0.6667, 0.4269], ["Ga", 0.8333, 1.0, 0.4269], ["Ga", 0.6667, 0.1667, 0.4269], ["Ga", 0.8333, 0.5, 0.4269], ["Ga", 0.0, 0.8333, 0.4269], ["Ga", 1.0, 0.3333, 0.4269], ["N", 0.0, 0.5, 0.4134], ["N", 0.1667, 0.8333, 0.4134], ["N", 0.0, 0.0, 0.4134], ["N", 0.1667, 0.3333, 0.4134], ["N", 0.3333, 0.6667, 0.4134], ["N", 0.3333, 0.1667, 0.4134], ["N", 0.5, 0.5, 0.4134], ["N", 0.6667, 0.8333, 0.4134], ["N", 0.5, 0.0, 0.4134], ["N", 0.6667, 0.3333, 0.4134], ["N", 0.8333, 0.6667, 0.4134], ["N", 0.8333, 0.1667, 0.4134], ["Ga", 0.0, 0.5, 0.3722], ["Ga", 0.1667, 0.8333, 0.3722], ["Ga", 0.0, 0.0, 0.3722], ["Ga", 0.1667, 0.3333, 0.3722], ["Ga", 0.3333, 0.6667, 0.3722], ["Ga", 0.3333, 0.1667, 0.3722], ["Ga", 0.5, 0.5, 0.3722], ["Ga", 0.6667, 0.8333, 0.3722], ["Ga", 0.5, 0.0, 0.3722], ["Ga", 0.6667, 0.3333, 0.3722], ["Ga", 0.8333, 0.6667, 0.3722], ["Ga", 0.8333, 0.1667, 0.3722], ["N", 0.1667, 0.6667, 0.3587], ["N", 0.3333, 1.0, 0.3587], ["N", 0.1667, 0.1667, 0.3587], ["N", 0.3333, 0.5, 0.3587], ["N", 0.5, 0.8333, 0.3587], ["N", 0.5, 0.3333, 0.3587], ["N", 0.6667, 0.6667, 0.3587], ["N", 0.8333, 1.0, 0.3587], ["N", 0.6667, 0.1667, 0.3587], ["N", 0.8333, 0.5, 0.3587], ["N", 0.0, 0.8333, 0.3587], ["N", 1.0, 0.3333, 0.3587], ["H", 0.3333, 1.0, 0.3372], ["H", 0.1667, 0.1667, 0.3372], ["H", 0.3333, 0.5, 0.3372], ["H", 0.5, 0.8333, 0.3372], ["H", 0.6667, 0.6667, 0.3372], ["H", 0.6667, 0.1667, 0.3372], ["H", 0.8333, 0.5, 0.3372], ["H", 0.0, 0.8333, 0.3372], ["H", 1.0, 0.3333, 0.3372], ["Ga", 0.9897, 0.4989, 0.0004], ["Ga", 0.168, 0.8435, 0.9995], ["Ga", 0.9968, 0.9967, 0.9963], ["Ga", 0.1614, 0.3351, 0.0032], ["Ga", 0.3292, 0.6757, 0.0009], ["Ga", 0.317, 0.1566, 0.9952], ["Ga", 0.4916, 0.5, 0.0004], ["Ga", 0.6653, 0.8313, 0.0], ["Ga", 0.4954, 0.9954, 0.0063], ["Ga", 0.6561, 0.3291, 0.0019], ["Ga", 0.8247, 0.6608, 0.9973], ["Ga", 0.8298, 0.1669, 0.9996], ["N", 0.1568, 0.6672, 0.0127], ["N", 0.3366, 0.0036, 0.0158], ["N", 0.1585, 0.1627, 0.0127], ["N", 0.3287, 0.5079, 0.0146], ["N", 0.5013, 0.8319, 0.0148], ["N", 0.4878, 0.3281, 0.0121], ["N", 0.6619, 0.6623, 0.0131], ["N", 0.8336, 0.0024, 0.012], ["N", 0.6636, 0.1638, 0.0143], ["N", 0.824, 0.4981, 0.0138], ["N", 0.9915, 0.8289, 0.012], ["N", 0.993, 0.3343, 0.0138], ["Ga", 0.165, 0.6669, 0.0544], ["Ga", 0.3329, 0.0012, 0.0558], ["Ga", 0.1656, 0.1644, 0.0539], ["Ga", 0.3335, 0.5016, 0.0552], ["Ga", 0.5007, 0.8322, 0.0558], ["Ga", 0.4969, 0.3316, 0.0537], ["Ga", 0.6667, 0.6656, 0.0542], ["Ga", 0.8348, 0.0008, 0.0537], ["Ga", 0.6675, 0.1671, 0.0555], ["Ga", 0.8323, 0.5011, 0.0546], ["Ga", 0.998, 0.8326, 0.0535], ["Ga", 0.9989, 0.3336, 0.0549], ["N", 0.0, 0.5, 0.0682], ["N", 0.1667, 0.8333, 0.0682], ["N", 0.0, 0.0, 0.0682], ["N", 0.1667, 0.3333, 0.0682], ["N", 0.3333, 0.6667, 0.0682], ["N", 0.3333, 0.1667, 0.0682], ["N", 0.5, 0.5, 0.0682], ["N", 0.6667, 0.8333, 0.0682], ["N", 0.5, 0.0, 0.0682], ["N", 0.6667, 0.3333, 0.0682], ["N", 0.8333, 0.6667, 0.0682], ["N", 0.8333, 0.1667, 0.0682], ["Ga", 0.0, 0.5, 0.1094], ["Ga", 0.1667, 0.8333, 0.1094], ["Ga", 0.0, 0.0, 0.1094], ["Ga", 0.1667, 0.3333, 0.1094], ["Ga", 0.3333, 0.6667, 0.1094], ["Ga", 0.3333, 0.1667, 0.1094], ["Ga", 0.5, 0.5, 0.1094], ["Ga", 0.6667, 0.8333, 0.1094], ["Ga", 0.5, 0.0, 0.1094], ["Ga", 0.6667, 0.3333, 0.1094], ["Ga", 0.8333, 0.6667, 0.1094], ["Ga", 0.8333, 0.1667, 0.1094], ["N", 0.1667, 0.6667, 0.1229], ["N", 0.3333, 1.0, 0.1229], ["N", 0.1667, 0.1667, 0.1229], ["N", 0.3333, 0.5, 0.1229], ["N", 0.5, 0.8333, 0.1229], ["N", 0.5, 0.3333, 0.1229], ["N", 0.6667, 0.6667, 0.1229], ["N", 0.8333, 1.0, 0.1229], ["N", 0.6667, 0.1667, 0.1229], ["N", 0.8333, 0.5, 0.1229], ["N", 0.0, 0.8333, 0.1229], ["N", 1.0, 0.3333, 0.1229], ["Ga", 0.1667, 0.6667, 0.1641], ["Ga", 0.3333, 1.0, 0.1641], ["Ga", 0.1667, 0.1667, 0.1641], ["Ga", 0.3333, 0.5, 0.1641], ["Ga", 0.5, 0.8333, 0.1641], ["Ga", 0.5, 0.3333, 0.1641], ["Ga", 0.6667, 0.6667, 0.1641], ["Ga", 0.8333, 1.0, 0.1641], ["Ga", 0.6667, 0.1667, 0.1641], ["Ga", 0.8333, 0.5, 0.1641], ["Ga", 0.0, 0.8333, 0.1641], ["Ga", 1.0, 0.3333, 0.1641], ["N", 0.0, 0.5, 0.1776], ["N", 0.1667, 0.8333, 0.1776], ["N", 0.0, 0.0, 0.1776], ["N", 0.1667, 0.3333, 0.1776], ["N", 0.3333, 0.6667, 0.1776], ["N", 0.3333, 0.1667, 0.1776], ["N", 0.5, 0.5, 0.1776], ["N", 0.6667, 0.8333, 0.1776], ["N", 0.5, 0.0, 0.1776], ["N", 0.6667, 0.3333, 0.1776], ["N", 0.8333, 0.6667, 0.1776], ["N", 0.8333, 0.1667, 0.1776], ["Ga", 0.0, 0.5, 0.2188], ["Ga", 0.1667, 0.8333, 0.2188], ["Ga", 0.0, 0.0, 0.2188], ["Ga", 0.1667, 0.3333, 0.2188], ["Ga", 0.3333, 0.6667, 0.2188], ["Ga", 0.3333, 0.1667, 0.2188], ["Ga", 0.5, 0.5, 0.2188], ["Ga", 0.6667, 0.8333, 0.2188], ["Ga", 0.5, 0.0, 0.2188], ["Ga", 0.6667, 0.3333, 0.2188], ["Ga", 0.8333, 0.6667, 0.2188], ["Ga", 0.8333, 0.1667, 0.2188], ["N", 0.1667, 0.6667, 0.2323], ["N", 0.3333, 1.0, 0.2323], ["N", 0.1667, 0.1667, 0.2323], ["N", 0.3333, 0.5, 0.2323], ["N", 0.5, 0.8333, 0.2323], ["N", 0.5, 0.3333, 0.2323], ["N", 0.6667, 0.6667, 0.2323], ["N", 0.8333, 1.0, 0.2323], ["N", 0.6667, 0.1667, 0.2323], ["N", 0.8333, 0.5, 0.2323], ["N", 0.0, 0.8333, 0.2323], ["N", 1.0, 0.3333, 0.2323], ["H", 0.3333, 1.0, 0.2538], ["H", 0.1667, 0.1667, 0.2538], ["H", 0.3333, 0.5, 0.2538], ["H", 0.5, 0.8333, 0.2538], ["H", 0.6667, 0.6667, 0.2538], ["H", 0.6667, 0.1667, 0.2538], ["H", 0.8333, 0.5, 0.2538], ["H", 0.0, 0.8333, 0.2538], ["H", 1.0, 0.3333, 0.2538], ["O", 0.9702, 0.7995, 0.9152], ["P", 0.2509, 0.7585, 0.9421], ["O", 0.2995, 0.2693, 0.8621], ["O", 0.9831, 0.6128, 0.6675], ["P", 0.3509, 0.2014, 0.8831], ["O", 0.5092, 0.5529, 0.8919], ["O", 0.2411, 0.1146, 0.9053], ["Hf", 0.6021, 0.8932, 0.8259], ["O", 0.6591, 0.8609, 0.6303], ["O", 0.8737, 0.891, 0.7762], ["O", 0.1017, 0.4388, 0.7568], ["O", 0.634, 0.9793, 0.8688], ["Hf", 0.1232, 0.2693, 0.7656], ["O", 0.8107, 0.6517, 0.9574], ["P", 0.1044, 0.5492, 0.8712], ["O", 0.3115, 0.6663, 0.7409], ["O", 0.5487, 0.3914, 0.7458], ["P", 0.9977, 0.9257, 0.7545], ["O", 0.5571, 0.0423, 0.8195], ["O", 0.9994, 0.022, 0.6276], ["O", 0.0497, 0.5303, 0.8411], ["O", 0.8211, 0.199, 0.9604], ["P", 0.4794, 0.4705, 0.7576], ["P", 0.3101, 0.3714, 0.9512], ["O", 0.2135, 0.3255, 0.8038], ["O", 0.9091, 0.1345, 0.7756], ["O", 0.2943, 0.3939, 0.9204], ["Hf", 0.9888, 0.7423, 0.7146], ["O", 0.5157, 0.0191, 0.6309], ["O", 0.0231, 0.3671, 0.6831], ["O", 0.357, 0.6968, 0.6294], ["Hf", 0.8084, 0.8229, 0.9367], ["O", 0.802, 0.5705, 0.7141], ["O", 0.3926, 0.2026, 0.8084], ["O", 0.4114, 0.732, 0.8163], ["P", 0.9898, 0.7366, 0.6496], ["O", 0.7245, 0.5388, 0.8985], ["O", 0.0213, 0.5885, 0.8917], ["O", 0.4473, 0.4992, 0.9625], ["O", 0.4761, 0.4986, 0.6294], ["Hf", 0.3385, 0.5745, 0.8983], ["O", 0.063, 0.2302, 0.7215], ["O", 0.9818, 0.9728, 0.956], ["O", 0.5266, 0.3618, 0.6791], ["O", 0.6646, 0.3043, 0.9636], ["O", 0.0315, 0.8092, 0.7582], ["Hf", 0.3869, 0.3614, 0.8214], ["Hf", 0.9085, 0.4125, 0.6562], ["O", 0.6492, 0.1962, 0.7272], ["Hf", 0.558, 0.1869, 0.6554], ["O", 0.2516, 0.6325, 0.9295], ["Hf", 0.3972, 0.0533, 0.8288], ["P", 0.8178, 0.9892, 0.7877], ["O", 0.8194, 0.9868, 0.8198], ["O", 0.1791, 0.3622, 0.9653], ["O", 0.3904, 0.202, 0.632], ["O", 0.7148, 0.3258, 0.6286], ["P", 0.0937, 0.2855, 0.6925], ["O", 0.0249, 0.4802, 0.6241], ["Hf", 0.222, 0.6925, 0.8193], ["Hf", 0.4998, 0.8337, 0.6534], ["O", 0.2343, 0.8698, 0.825], ["P", 0.8006, 0.3202, 0.9507], ["O", 0.6189, 0.0549, 0.6813], ["Hf", 0.9009, 0.5868, 0.9236], ["Hf", 0.3787, 0.3514, 0.6548], ["O", 0.2132, 0.9817, 0.9716], ["P", 0.3333, 0.9414, 0.6966], ["O", 0.987, 0.8267, 0.6734], ["O", 0.1599, 0.2835, 0.6297], ["O", 0.4885, 0.3197, 0.8981], ["O", 0.0983, 0.7178, 0.951], ["O", 0.7321, 0.3183, 0.6799], ["O", 0.3301, 0.8436, 0.6744], ["O", 0.0219, 0.1477, 0.6719], ["O", 0.1312, 0.4371, 0.8837], ["O", 0.1585, 0.6585, 0.7799], ["O", 0.3966, 0.1064, 0.8691], ["P", 0.6128, 0.0584, 0.7139], ["O", 0.4956, 0.7758, 0.9022], ["O", 0.3165, 0.2387, 0.9584], ["O", 0.3982, 0.0926, 0.6863], ["O", 0.6776, 0.8273, 0.9625], ["O", 0.6112, 0.7598, 0.8568], ["O", 0.4472, 0.9498, 0.7206], ["O", 0.2606, 0.6729, 0.8683], ["O", 0.5035, 0.4898, 0.7897], ["P", 0.1572, 0.5938, 0.751], ["O", 0.8066, 0.3574, 0.9201], ["O", 0.2009, 0.8941, 0.7122], ["O", 0.5098, 0.7435, 0.6904], ["O", 0.9281, 0.4635, 0.9621], ["O", 0.1124, 0.074, 0.7613], ["O", 0.897, 0.1848, 0.6307], ["O", 0.6746, 0.9766, 0.727], ["O", 0.3432, 0.7966, 0.9691], ["O", 0.3245, 0.387, 0.7504], ["O", 0.5473, 0.6177, 0.7441], ["Hf", 0.5122, 0.7665, 0.7296], ["O", 0.5751, 0.4506, 0.852], ["P", 0.5824, 0.4732, 0.8835], ["P", 0.6246, 0.8506, 0.8827], ["P", 0.0153, 0.1565, 0.6392], ["O", 0.0681, 0.6152, 0.7296], ["O", 0.859, 0.6727, 0.6303], ["O", 0.2479, 0.3612, 0.6845], ["O", 0.9388, 0.9001, 0.7245], ["Hf", 0.147, 0.9537, 0.9322], ["O", 0.6595, 0.9084, 0.7811], ["Hf", 0.654, 0.3826, 0.7117], ["O", 0.7522, 0.8793, 0.9012], ["O", 0.2922, 0.8862, 0.9234], ["O", 0.1212, 0.8106, 0.631]]}, "definitions": "The barrier for holes is the channel's valence edge less the insulator's, and that for electrons is the insulator's conduction edge less the channel's. By our own rule, the glass's valence edge passes over one filled level for every 20 anions, which in oxides usually puts it 0.2 to 0.7 eV under the highest, and with nitrogen can put it further. Its conduction edge passes over up to as many empty levels that are spread over fewer than ten atoms.", "run_times": ["r²SCAN and HSE06 on the channel's crystal (4 atoms): 11 s on 16 vCPUs (Intel Xeon).", "melt, quench and vibrations of the glass with PET-MAD, 6 runs (104 atoms): 1,494 to 1,848 s each on 4 vCPUs (AMD EPYC).", "r²SCAN relaxation of the glass in the DFT code, 6 runs (104 atoms): 165 to 645 s each on 16 vCPUs (AMD EPYC, Intel Xeon).", "levels of the glass in the DFT code, once with HSE06 and twice with dielectric-dependent PBE0, 6 runs (104 atoms): 415 to 674 s each on 16 vCPUs (AMD EPYC, Intel Xeon).", "melt and quench of the insulator on the channel with PET-MAD, 10 runs (281 atoms): 1,276 to 2,698 s each on 16 vCPUs (AMD EPYC).", "r²SCAN relaxation of the stack in the DFT code, 10 runs (371 atoms): 486 to 1,045 s each on 16 vCPUs (AMD EPYC, Intel Xeon)."]}